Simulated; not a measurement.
{"formula": "C6H4KN3O3S", "space_group": "P2_12_12_1", "property": "Bader charges", "method": {"name": "r²SCAN+rVV10, with Bader's analysis of the density", "program": "our DFT code", "known_error": "In our tests on over 100 crystals, our DFT code's and VASP's mean charges of an element differed by 0.01 e in the median, and by about 0.3 e at most, in perchlorates, where our DFT code's match a calculation with all the electrons."}, "notes": ["Sites are numbered by element in the order of the structure's list, and are given only where an element's atoms differ by 0.05 e or more.", "A Bader charge is not an oxidation state: in a salt it's usually smaller, and in an alloy it also counts how the atoms share the space.", "Our own script averages the atoms' charges, and gives any maximum of the density on a bond between two like atoms of a non-metal or metalloid to those atoms.", "The remaining notes are on the crystal's structure and ground state.", "The gap in r²SCAN+rVV10 is typically 20 to 30% too narrow, by our tests."], "values": {"mean_charges_e": {"K": 0.9, "C": 0.01, "O": -1.42, "N": -0.16, "H": 0.09, "S": 3.42}, "charges_of_unlike_sites_e": {"C1": -0.02, "C2": -0.2, "C3": -0.02, "C4": 0.35, "C5": -0.02, "C6": -0.02, "N1": 0.12, "N2": -0.15, "N3": -0.46}, "mean_basin_volumes_Å3": {"K": 19.7, "C": 10.6, "O": 16.8, "N": 12.9, "H": 5.8, "S": 4.9}}, "structure": {"cell": {"a": 5.38, "b": 7.858, "c": 19.03}, "sites": [["K", "4a", 0.0093, 0.1745, 0.2321], ["C", "4a", 0.0596, 0.5358, 0.4512], ["C", "4a", 0.0687, 0.0471, 0.9275], ["C", "4a", 0.1023, 0.5866, 0.52], ["C", "4a", 0.1565, 0.9455, 0.0648], ["C", "4a", 0.171, 0.0924, 0.5124], ["C", "4a", 0.2146, 0.0412, 0.4437], ["O", "4a", 0.0187, 0.795, 0.6597], ["O", "4a", 0.2173, 0.053, 0.7981], ["O", "4a", 0.2291, 0.5256, 0.6791], ["N", "4a", 0.0953, 0.6789, 0.8274], ["N", "4a", 0.094, 0.1436, 0.6518], ["N", "4a", 0.1913, 0.8947, 0.1357], ["H", "4a", 0.0034, 0.1627, 0.5249], ["H", "4a", 0.0805, 0.0687, 0.4028], ["H", "4a", 0.1933, 0.5668, 0.4105], ["H", "4a", 0.2691, 0.6577, 0.5326], ["S", "4a", 0.0047, 0.1092, 0.8397]], "relaxed_in": "r²SCAN+rVV10", "starting_structure": "a measured one from the Crystallography Open Database"}, "ground_state": {"method": "r²SCAN+rVV10", "program": "our DFT code", "energy_above_hull_meV_per_atom": 306, "magnetic_order": "none"}, "run_times": {"this_property": ["Our DFT code, r²SCAN+rVV10 single point with Bader charges (72 atoms, 48 k-points): 70 s on 16 vCPUs (AMD EPYC)."]}}